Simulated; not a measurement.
{"formula": "RuAsTe", "space_group": "P2_1/c", "property": "point defect", "of": {"defect": "interstitial H"}, "method": {"name": "r²SCAN supercell at one k-point, searched from several starting structures in PBEsol, corrected for its size, and set against HSE06's band edges", "program": "VASP 6.6.1, with our DFT code for the band edges and the permittivity, and pydefect 0.10.1 for the correction", "known_error": "Hydrogen's levels were 0.07 eV from measured ones on average in eight semiconductors; formation energies were 0.5 eV off for Schottky and Frenkel pairs, nearly all in halides, and a like calculation of neutral oxygen vacancies was 0.8 eV off."}, "notes": ["Charges from +1 to −1 were calculated, in a supercell of 48 atoms whose images lie 9.5 Å apart. There, at one mean-value k-point, away from Γ, VASP relaxed 14 defect structures with PBEsol, and then, with r²SCAN, the best at each charge that the defect held. A relaxation stops, often at its first step in the second functional, once it is predicted to gain under 4 meV more in the first or 8 meV in the second, and that gain is counted. One that runs out of steps may have up to 50 meV left. The size correction (after Kumagai and Oba) uses a static permittivity of 23 to 28 by axis.", "This method can miss carriers that trap themselves on low-spin Co in its oxides, so it may miss one on Ru here, and a shallow level may in truth be deep.", "H₂ is taken as no richer than at 1000 K and 1 bar, and all else is at 0 K.", "Only its likeliest places were calculated, so a lower one may have been missed. Only the nearest neighbours are listed, so longer bonds may be left out."], "caution": "The crystal's structure or ground state is in some doubt; see the notes after the results.", "structure": {"cell": {"a": 6.396, "b": 6.327, "c": 6.439, "beta": 113.39}, "sites": [["Ru", "4e", 0.215, 0.009, 0.2056], ["As", "4e", 0.1462, 0.1436, 0.8309], ["Te", "4e", 0.344, 0.6247, 0.134]], "relaxed_in": "r²SCAN", "starting_structure": "a calculated one from the Materials Project"}, "values": {"host_band_gap_eV": 1.64, "stable_charges": [1, 0], "transition_levels": [{"charges": "+1/0", "above_valence_band_eV": 1.62, "below_conduction_band_eV": 0.02, "kind": "shallow donor"}], "formation_energy_with_fermi_level_at_valence_band_top_eV": {"+1": 0.66, "0": 2.28, "-1": 3.96}, "formation_energy_with_fermi_level_in_mid_gap_eV": 1.48, "growth_for_these_energies": {"favours_the_defect": "most", "chemical_potentials_from_elements_at_0_K_eV": {"H": -0.71}, "in_equilibrium_with": ["H₂ gas at 1000 K and 1 bar"]}}, "ground_state": {"method": "r²SCAN", "program": "our DFT code", "energy_above_hull_meV_per_atom": 0, "magnetic_order": "none"}, "notes_on_the_results": {"notes": ["Aligned by the mean electrostatic potential, HSE06's valence-band top lies 0.35 eV below r²SCAN's, and its conduction-band bottom 0.22 eV above r²SCAN's, whose gap is 1.08 eV with the supercell's settings. These values leave out spin–orbit coupling, which narrows the ground state's gap by 0.04 eV. Unless it is said below, a deep level stays put while those edges move, so its depth changes by that edge's shift.", "The level (+1/0) is shallow: no deeper state of its electron was found by a search that began in PBEsol, and a hydrogen-like model with a calculated band mass of 0.94 free-electron masses binds it by roughly 0.02 eV. No negative state was found to be stable in the gap (though the crossing (+1/−1) lies only 0.01 eV inside the conduction band).", "At a charge of +1, it has 2 Ru at 1.73 to 1.82 Å.", "At a charge of −1 it or the atoms near it can rearrange, but the best such structure that was found misses being stable by 0.04 eV where it comes nearest: it has 1 As at 1.53 Å.", "The remaining notes are on the crystal's structure and ground state.", "Without spin–orbit coupling, a narrow gap in r²SCAN of a compound of Sb, Te, Hg or Tl can be too wide as well as too narrow."]}, "run_times": {"this_property": ["Our DFT code, r²SCAN single point (12 atoms, 40 k-points): 11 s on 4 vCPUs (Intel Xeon 6975P-C).", "Our DFT code, HSE06 single point with band energies (12 atoms, 72 k-points, bands at 6 k-points): 6.1 min on 16 vCPUs (Intel Xeon).", "Our DFT code, r²SCAN single point with band energies (12 atoms, 80 k-points, bands at 4 k-points): 11 s on 4 vCPUs (Intel Xeon).", "Our DFT code, r²SCAN DFPT Γ-point phonons, permittivity and Born charges with their ground state (12 atoms, 96 k-points, further k-points of its own for the field's response): 6 s on one H100 GPU.", "pydefect, finite-size charge corrections, 14 runs: 2 to 3 s each on 4 vCPUs, summing to 33 s.", "Its runs, timed or not, include those on the perfect crystal, and any on an element, but not those behind its hull of competing phases."]}}